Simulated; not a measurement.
{"formula": "ScInO2Cl2", "space_group": "Pmm2", "property": "orbital make-up of the electronic states", "method": {"name": "r²SCAN+rVV10, with Löwdin's projections of the states", "program": "our DFT code", "known_error": "In our tests on 61 crystals, our DFT code and VASP agreed within 0.05 eV on a centre and 1 point on a share nine times in ten, but another choice of orbitals often changes a share by 10 to 60% of itself, and typically moves a centre by 0.1 eV, or by 0.3 for an early metal's d and 0.7 for a metal's p."}, "notes": ["Our DFT code projects the states on free atoms' orbitals, made orthogonal by Löwdin's method, and our own script averages over energy, so counts and shares are approximate.", "A shell's centre is the mean energy of the middle 80% of its filled states, over all its element's atoms, and its marks are the means around their 10% and 90% points. Its count includes its share of the bonds, so a formally empty shell has one too.", "What a shell has below the lowest energy that is counted, as in the 2s bands of N, O and F, is left out, so its count can be short.", "Energies are from the valence-band top, and states are counted down to −12 eV, or −17 for In 5s. A shell may have gaps between its marks, so its centre is a mean and needn't be a level. Weight in a distant band can pull a mark far out, and the centre too.", "The shares of the highest filled and the lowest empty state are means over any states that are degenerate with them. Those within 0.3 eV can differ, since a flatter band nearby can outweigh that state.", "The rest of the states lies in shells that aren't named, such as most elements' outer s, or in no orbital, as between the atoms. Most metals' empty p shells aren't projected on, so their neighbours' counts and shares take in part of that weight.", "The d shell of Sc is wide enough to take in part of the neighbours' states, so its weight in the filled states can be too high.", "These states are calculated without spin–orbit coupling, which would split In 5p.", "The remaining notes are on the crystal's structure and ground state.", "The gap in r²SCAN+rVV10 is typically 20 to 30% too narrow, by our tests."], "structure": {"cell": {"a": 3.508, "b": 3.999, "c": 8.078}, "sites": [["Sc", "1a", 0, 0, 0], ["In", "1d", 0.5, 0.5, 0.2425], ["O", "1b", 0, 0.5, 0.0706], ["O", "1c", 0.5, 0, 0.1567], ["Cl", "1b", 0, 0.5, 0.4644], ["Cl", "1c", 0.5, 0, 0.777]], "relaxed_in": "r²SCAN+rVV10", "starting_structure": "a calculated one from the Open Quantum Materials Database"}, "values": {"filled_shells": {"Sc 3d": {"electrons_per_atom": 1.2, "centre_eV": -2.17, "lower_mark_eV": -3.9, "upper_mark_eV": -0.9}, "In 5s": {"electrons_per_atom": 0.6, "centre_eV": -4.84, "lower_mark_eV": -9.1, "upper_mark_eV": -3.2}, "In 5p": {"electrons_per_atom": 0.7, "centre_eV": -2.91, "lower_mark_eV": -3.8, "upper_mark_eV": -1.4}, "O 2p": {"electrons_per_atom": 5.0, "centre_eV": -1.96, "lower_mark_eV": -4.0, "upper_mark_eV": -0.5}, "Cl 3p": {"electrons_per_atom": 5.4, "centre_eV": -1.48, "lower_mark_eV": -3.1, "upper_mark_eV": -0.6}}, "shares_within_0.3_eV_of_the_valence_band_top_percent": {"O 2p": 82, "Cl 3p": 13, "Sc 3d": 1, "the rest": 4}, "shares_within_0.3_eV_of_the_conduction_band_bottom_percent": {"In 5s": 39, "Sc 3d": 21, "Cl 3p": 13, "O 2p": 3, "In 5p": 2, "the rest": 21}, "shares_of_the_highest_filled_state_percent": {"O 2p": 83, "Cl 3p": 13, "the rest": 3}, "shares_of_the_lowest_empty_state_percent": {"In 5s": 40, "Sc 3d": 16, "Cl 3p": 12, "O 2p": 3, "In 5p": 1, "the rest": 27}}, "ground_state": {"method": "r²SCAN+rVV10", "program": "our DFT code", "energy_above_hull_meV_per_atom": 52, "magnetic_order": "none"}, "run_times": {"this_property": ["Our DFT code, r²SCAN+rVV10 single point with density of states (6 atoms, 147 k-points, 1,568-point k-mesh for the density of states): 18 s on 16 vCPUs (Intel Xeon)."]}}